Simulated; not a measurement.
{"formula": "Ti3Ni4Bi2Sb2", "space_group": "I-42m", "property": "lattice thermal conductivity", "of": {"temperature_K": 300}, "method": {"name": "the phonons' Boltzmann equation with three-phonon, four-phonon and isotope scattering, and wave-like tunnelling between branches, on forces from r²SCAN", "program": "The DFT code, phono3py 4.13 and FourPhonon 1.3, with our own scripts for the force constants", "known_error": "In our test of r²SCAN near 300 K on 44 crystals that are bonded in three dimensions, it lay typically 13% above single crystals' measured values and 50% above polycrystals', and one in ten was off by a factor of 2."}, "notes": ["The crystal is taken as perfectly ordered, and any mixing of its elements on one kind of site, as in a solid solution, would usually lower the conductivity, and greatly if their masses differ widely.", "The conductivity is a mean over directions, for the perfect lattice as it is at 0 K, whether or not that survives to this temperature.", "The force constants were fitted to the forces in 126 randomly displaced supercells, with Born charges found by perturbation theory with r²SCAN.", "The strongest bonds set the cubic forces' share, which says little of a loosely held atom.", "The carriers' medians are weighted by the heat that each mode carries, and that of the free path needn't be the product of the other two. These medians follow whichever modes still carry the heat, so more scattering can raise them.", "Branches are counted from the lowest at each wavevector.", "The phonons' mesh has 810 wavevectors, and a listed mode's share of the heat is that of all its equivalent wavevectors together. The modes nearest Γ also stand for the longer waves that the mesh misses, so their shares, and those of the lowest frequencies, depend on the mesh.", "Tunnelling between branches is in the conductivity, and is left out of the shares of the heat and of the medians.", "The grains' walls are taken to scatter every phonon. The values by axis within one grain include tunnelling.", "Wavevectors q are in the reciprocal axes of the conventional cell.", "The vibrations are calculated without spin–orbit coupling, which can shift them with such heavy atoms."], "caution": "The crystal's structure or ground state is in some doubt; see the notes after the results.", "values": {"conductivity_W_per_m_K": 8.1, "conductivity_by_axis_W_per_m_K": {"a": 8.3, "b": 8.3, "c": 7.8}, "isotopically_pure_conductivity_W_per_m_K": 8.2, "conductivity_in_100_nm_grains_W_per_m_K": 3.9, "conductivity_by_axis_within_one_100_nm_grain_W_per_m_K": {"a": 4.1, "b": 4.1, "c": 3.5}, "frequency_below_which_heat_is_carried_in_100_nm_grains_cm-1": {"50%": 59, "90%": 137}, "percent_of_heat_by_the_lowest_three_branches_in_100_nm_grains": 67, "lattice_thermal_diffusivity_mm2_per_s": 4.0, "isochoric_heat_capacity_MJ_per_m3_K": 2.04, "heat_carriers": {"median_free_path_nm": 110, "median_speed_km_per_s": 2.5, "median_lifetime_ps": 45, "percent_of_heat_capacity_that_carries_half_the_heat": 0.69}, "frequency_below_which_heat_is_carried_cm-1": {"50%": 45, "90%": 101}, "percent_of_heat_by_frequency_cm-1": {"0 to 20": 12, "20 to 40": 34, "40 to 60": 25, "60 to 80": 11, "80 to 100": 8, "100 to 120": 4, "120 to 140": 2, "over 140": 5}, "percent_of_heat_by_branch": {"1": 24, "2": 31, "3": 28, "4": 2, "5": 4, "6": 1, "7 to 33": 10}, "modes_that_carry_the_most_heat": [{"branch": 3, "at": "q = (1/9, 0, 1/5)", "equivalent_wavevectors": 8, "frequency_cm-1": 40, "speed_km_per_s": 4.5, "lifetime_ps": 61, "percent_of_heat": 4.7}, {"branch": 3, "at": "q = (1/9, 0, 0)", "equivalent_wavevectors": 4, "frequency_cm-1": 30, "speed_km_per_s": 4.7, "lifetime_ps": 82, "percent_of_heat": 4.2}, {"branch": 2, "at": "q = (1/9, 0, 0)", "equivalent_wavevectors": 4, "frequency_cm-1": 17, "speed_km_per_s": 2.7, "lifetime_ps": 230, "percent_of_heat": 4.0}, {"branch": 1, "at": "q = (1/9, 0, 0)", "equivalent_wavevectors": 4, "frequency_cm-1": 17, "speed_km_per_s": 2.6, "lifetime_ps": 240, "percent_of_heat": 3.9}, {"branch": 3, "at": "q = (1/9, 1/9, 1/5)", "equivalent_wavevectors": 8, "frequency_cm-1": 50, "speed_km_per_s": 4.3, "lifetime_ps": 53, "percent_of_heat": 3.3}, {"branch": 2, "at": "q = (1/9, 0, 1/5)", "equivalent_wavevectors": 8, "frequency_cm-1": 23, "speed_km_per_s": 2.7, "lifetime_ps": 110, "percent_of_heat": 3.0}, {"branch": 3, "at": "q = (0, 0, 1/5)", "equivalent_wavevectors": 2, "frequency_cm-1": 27, "speed_km_per_s": 4.7, "lifetime_ps": 110, "percent_of_heat": 2.6}, {"branch": 3, "at": "q = (1/9, 1/9, 0)", "equivalent_wavevectors": 4, "frequency_cm-1": 42, "speed_km_per_s": 4.4, "lifetime_ps": 64, "percent_of_heat": 2.4}], "heat_capacity_weighted_anharmonic_linewidth_percent_of_frequency": 0.55, "cubic_forces_at_classical_thermal_displacements_percent_of_harmonic": 15, "four_phonon_percent_of_heat_carrying_phonons_scattering": 3, "tunnelling_percent_of_conductivity": 1}, "structure": {"cell": {"a": 5.929, "c": 11.845}, "sites": [["Ti", "2a", 0, 0, 0], ["Ti", "4d", 0, 0.5, 0.25], ["Ni", "8i", 0.2351, 0.2351, 0.134], ["Bi", "4c", 0, 0.5, 0], ["Sb", "4e", 0, 0, 0.2635]], "relaxed_in": "r²SCAN", "starting_structure": "a calculated one from the Open Quantum Materials Database"}, "ground_state": {"method": "r²SCAN", "program": "dft", "energy_above_hull_meV_per_atom": 0, "magnetic_order": "none"}, "notes_on_the_results": {"notes": ["The conductivity would be 3% higher without four-phonon scattering, and unchanged in the relaxation-time approximation.", "Our own correction for the longest sound waves, which phono3py's mesh samples poorly, gives 15% of the conductivity.", "By the fitted force constants, the lowest optical mode at Γ is 83 cm⁻¹, moving the atoms mostly perpendicular to c, with 82% of its kinetic energy on Bi; and the lowest mode of the waves that double the cell, at q = (1/2, 1/2, 0), is 53 cm⁻¹, moving the atoms mostly perpendicular to c, with 89% of its kinetic energy on Bi. A mode can be low because its atoms are heavy, so these shares needn't show which atom is held most loosely.", "A separate calculation of its harmonic spectrum, by frozen waves, found no imaginary mode at its own wavevectors.", "The remaining notes are on the crystal's structure and ground state.", "Without spin–orbit coupling, a narrow gap in r²SCAN of a compound of Sb, Te, Hg or Tl can be too wide as well as too narrow."]}, "run_times": {"this_property": ["Drawing of randomly displaced supercells: 1 s on 4 vCPUs (Intel Xeon).", "r²SCAN single point, 104 runs: from 11 s (44 atoms, 2×2×2 k-mesh) to 43 s (55 atoms, 16 k-points) on 16 vCPUs (AMD EPYC), summing to 34 min.", "r²SCAN single point, 26 runs (33 atoms): from 26 s (9 k-points) to 55 s (12 k-points) on 4 vCPUs (AMD EPYC), summing to 17 min.", "r²SCAN DFPT permittivity and Born charges with their ground state (11 atoms, 147 k-points, further k-points of its own for the field's response): 29 s on 16 vCPUs (AMD EPYC).", "phono3py and FourPhonon, phonon Boltzmann transport with three-phonon scattering and randomly sampled four-phonon processes, after a fit of force constants to given forces (11 atoms, 810 three-phonon q-points): 2.6 min on 16 vCPUs (AMD EPYC).", "Together these used 11 vCPU-hours."]}}